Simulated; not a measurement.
{"formula": "BaBe2Si2O7", "space_group": "Pmn2_1", "property": "point defect", "of": {"defect": "F on O's site", "site": ["O", "4b", 0.133, 0.7302, 0.8603]}, "method": {"name": "HSE06 supercell at one k-point, with the atoms held where r²SCAN left them after a search in PBEsol, and corrected for its size", "program": "VASP 6.6.1, with our DFT code for the band gap and the permittivities, and pydefect 0.10.1 for the correction"}, "notes": ["Only the nearest neighbours are listed, so longer bonds may be left out.", "The remaining notes are on the crystal's structure and ground state.", "The gap in r²SCAN is typically 20 to 30% too narrow, by our tests."], "caution": "Some of these results are doubtful; see the notes after them.", "structure": {"cell": {"a": 11.648, "b": 4.918, "c": 4.675}, "sites": [["Ba", "2a", 0, 0.2027, 0], ["Be", "4b", 0.2491, 0.8308, 0.007], ["Si", "4b", 0.1285, 0.675, 0.5209], ["O", "2a", 0, 0.7751, 0.4093], ["O", "4b", 0.133, 0.7302, 0.8603], ["O", "4b", 0.1394, 0.3553, 0.4522], ["O", "4b", 0.2231, 0.8663, 0.3579]], "relaxed_in": "r²SCAN", "starting_structure": "a measured one from the Crystallography Open Database"}, "values": {"host_band_gap_eV": 7.64, "stable_charges": [1, -1], "transition_levels": [{"charges": "+1/-1", "above_valence_band_eV": 5.85, "below_conduction_band_eV": 1.79}]}, "ground_state": {"method": "r²SCAN", "program": "our DFT code", "energy_above_hull_meV_per_atom": 0, "magnetic_order": "none"}, "notes_on_the_results": {"notes": ["Charges from +1 to −1 were calculated, in a supercell of 96 atoms whose images lie 9.8 Å apart. There, at one mean-value k-point, away from Γ, VASP relaxed 14 defect structures with PBEsol, and then, with r²SCAN, the best at each charge that the defect held. A relaxation stops, often at its first step in the second functional, once it is predicted to gain under 4 meV more in the first or 8 meV in the second, and that gain is counted. One that runs out of steps may have up to 50 meV left. The size correction (after Kumagai and Oba) uses a static permittivity of 8.7 to 9.5 by axis. Of three sites it is on the one that is lowest at a charge of +1, by 0.46 and 0.99 eV in PBEsol. Its other charges were started only there, and on another site its levels may differ. Of the four sites that O has, only three were calculated.", "VASP then ran HSE06 on three of the defect's structures and on the perfect cell, with the atoms held. Those are the states that were stable in r²SCAN or might become so, and the hybrid hasn't tested any other charge. The valence-band top is the perfect cell's highest level, moved by r²SCAN's step from its k-point to the true top, and the gap of 7.6 eV is HSE06's by our DFT code.", "As the Fermi level rises through the gap, the defect's charge goes from +1 to −1. (+1/−1) lies 5.85 eV above the valence-band top and 1.79 eV below the conduction-band bottom. It takes more than one electron at once (negative U), and there the charge 0 lies 0.58 eV higher.", "Counting from the valence-band top, the study from r²SCAN's energies, in the same gap, has (+1/−1) at 5.89 eV.", "At a charge of +1, it has 1 Si at 1.69 Å and 1 Be at 1.79 Å, where O had 1 Be at 1.59 Å and 1 Si at 1.61 Å. At a charge of −1, it has 1 Be at 1.68 Å, 2 Si at 2.38 to 2.48 Å and 1 Ba at 2.53 Å, where O had 1 Be at 1.59 Å and 1 Si at 1.61 Å (of which 1 Si is now 2.65 Å away), and lies 1.6 Å off the site.", "HSE06 often makes so wide a gap too narrow, by a few tenths of an eV or, in the widest, by over 2 eV, so levels may lie further from one edge or both than is given, and one just inside the true gap may be missed."], "on_the_method": {"known_error": "Twenty donors' levels were 0.13 eV from measured ones on average, but the eight deeper than 0.1 eV were 0.3 off and the worst 1.2."}}, "run_times": {"this_property": ["Our DFT code, r²SCAN single point (24 atoms, 32 k-points): 13 s on 4 vCPUs (AMD EPYC).", "Our DFT code, HSE06 single point with band energies (24 atoms, 18 k-points, bands at 2 k-points): 61 s on 16 vCPUs (AMD EPYC).", "Our DFT code, r²SCAN single point with band energies (24 atoms, 72 k-points, bands at 4 k-points): 24 s on 4 vCPUs (AMD EPYC).", "Our DFT code, r²SCAN DFPT Γ-point phonons, permittivity and Born charges with their ground state (24 atoms, 32 k-points, further k-points of its own for the field's response): 42 s on 16 vCPUs (AMD EPYC).", "pydefect, finite-size charge corrections, 15 runs: 2 to 3 s each on 4 vCPUs, summing to 36 s.", "Its runs, timed or not, include those on the perfect crystal, and the semilocal search for the defect's structures."]}}